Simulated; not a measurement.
{"formula": "Fe7Ni5", "space_group": "Cmmm", "property": "electric field gradients and quadrupole couplings", "method": {"name": "r²SCAN", "program": "our DFT code", "known_error": "In our tests on 74 crystals, none a known magnet or with a U, 83 quadrupole couplings lay typically 10% from the measured ones, but small ones can be far off, and in four salts with nearly degenerate d orbitals Fe's Mössbauer splittings were mostly 1.6 to 3 times too large."}, "notes": ["The gradients are for atoms at rest. Vzz is the tensor's principal value of largest size. A coupling is the size of eQVzz/h, for the isotope's tabulated quadrupole moment Q (Stone, IAEA, INDC(NDS)-0833, 2021). A site's number counts its element's sites in the structure's order.", "The gradients are those of the magnetic state, whose order, uneven filling of the orbitals or slight distortion can give a site a gradient or an asymmetry that the structure's symmetry forbids. Where it makes a site's atoms differ, the largest is given. An NQR line leaves out the hyperfine field of that order, which would split it.", "The remaining notes are on the crystal's structure and ground state.", "r²SCAN puts the magnetic metals Cr, Fe and Co too low in energy beside many of their compounds, so one that has been made can seem unstable, most of all where that element is among its competing phases.", "r²SCAN can give a metal moments that are too large, or that the real one lacks, and can choose the wrong order."], "caution": "Some of these results are doubtful; see the notes after them.", "values": {"sites": {"Fe1": {"Vzz_1e21_V_per_m2": -1.48, "asymmetry": 0.73}, "Fe2": {"Vzz_1e21_V_per_m2": -0.59, "asymmetry": 0.71}, "Fe3": {"Vzz_1e21_V_per_m2": 0.38, "asymmetry": 0.13}, "Ni1": {"Vzz_1e21_V_per_m2": 3.94, "asymmetry": 0.25, "Vzz_axis": "along b (towards a neighbouring Ni)", "isotope": "61Ni", "quadrupole_coupling_size_MHz": 15.4, "highest_NQR_line_MHz": 7.79}, "Ni2": {"Vzz_1e21_V_per_m2": 0.81, "asymmetry": 0.83, "Vzz_axis": "towards a neighbouring Ni", "isotope": "61Ni", "quadrupole_coupling_size_MHz": 3.17, "highest_NQR_line_MHz": 1.76}, "Ni3": {"Vzz_1e21_V_per_m2": -1.03, "asymmetry": 0.64, "Vzz_axis": "along c", "isotope": "61Ni", "quadrupole_coupling_size_MHz": 4.04, "highest_NQR_line_MHz": 2.16}}}, "structure": {"cell": {"a": 5.369, "b": 15.46, "c": 3.302}, "sites": [["Fe", "2a", 0, 0, 0], ["Fe", "4i", 0, 0.172, 0], ["Fe", "8q", 0.2452, 0.4151, 0.5], ["Ni", "2b", 0.5, 0, 0], ["Ni", "4f", 0.25, 0.25, 0.5], ["Ni", "4i", 0, 0.3352, 0]], "relaxed_in": "r²SCAN", "starting_structure": "a calculated one from the Alexandria database"}, "ground_state": {"method": "r²SCAN", "program": "our DFT code", "energy_above_hull_meV_per_atom": 55, "magnetic_order": "ferromagnetic"}, "notes_on_the_results": {"notes": ["At Ni2, a coarser mesh of k-points changes the gradient by 9%.", "By Löwdin's projections, Ni1's d orbitals hold 8.78 electrons, and dxy + dx²−y² − (dxz + dyz)/2 − dz² is +0.11, with z along the axis of Vzz; Ni2's d orbitals hold 8.81 electrons, and dxy + dx²−y² − (dxz + dyz)/2 − dz² is +0.01, with z along the axis of Vzz; Ni3's d orbitals hold 8.83 electrons, and dxy + dx²−y² − (dxz + dyz)/2 − dz² is −0.04, with z along the axis of Vzz. These counts move charge from anions to cations, so they compare only between sites with like neighbours, and to about 0.03 electron. A positive imbalance makes Vzz more positive, but uneven p orbitals, which aren't counted, often outweigh it.", "The gradient at Ni1, Ni2 and Ni3 is less sure than the known error says. In our repeats of gradients over 0.3 × 10²¹ V/m² that passed our other checks, our DFT code's and VASP's sizes differed by over a quarter at 17 of 48 sites of Ni and 12 of 44 of Ir, against 4% of all others.", "At Fe1, Fe2 and Fe3, a coarser mesh of k-points may change the gradient by up to a quarter, or by 0.04 × 10²¹ V/m² where it is small.", "Where the asymmetry is near 1, Vzz's sign and axis say little."]}, "run_times": {"this_property": ["Our DFT code, r²SCAN single point with electric field gradients, 2 runs (12 atoms, spin-polarised): 54 s (640 k-points) and 2.3 min (1,404 k-points) on 16 vCPUs (AMD EPYC).", "Our DFT code, r²SCAN single point (12 atoms, 640 k-points, spin-polarised): 2.0 min on 16 vCPUs (AMD EPYC).", "Together these used 83 vCPU-minutes."]}}